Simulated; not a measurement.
{"formula": "TiPd6Al2", "space_group": "C2/m", "property": "optical response and colour of a metal", "method": {"name": "r²SCAN", "program": "dft", "known_error": "In our tests on 21 metals, its reflectance near 633 nm missed the measured one by 4 percentage points in the median, but by 19 to 28 in copper, TiN and AuAl₂, and in an earlier test by 38 in VN."}, "notes": ["The spectrum is that of independent particles, without local fields or spin–orbit coupling. The free electrons' damping isn't calculated, but taken as 0.1 eV. The transitions between bands are smeared by 0.1 eV, and their lifetimes, which would smooth peaks and dips, are left out.", "A reflectance is a flat surface's at normal incidence, and the colour is that of its mirror reflection in daylight. They and ε are means over polarisations. The film is free-standing and has that mean ε, and the sunlight is AM1.5G. The sphere is far smaller than the wavelength, and a value for a range is a mean over photon energy.", "The lowest plasmon is taken as the first energy at which ε₁ rises through zero with an ε₂ under 2, or under 5 if that zero is sharp."], "structure": {"cell": {"a": 8.408, "b": 4.06, "c": 7.999, "beta": 103.2}, "sites": [["Ti", "2a", 0, 0, 0], ["Pd", "4i", 0.0086, 0, 0.3149], ["Pd", "4i", 0.3379, 0, 0.441], ["Pd", "4i", 0.3441, 0, 0.0924], ["Al", "4i", 0.309, 0, 0.7523]], "relaxed_in": "r²SCAN", "starting_structure": "a calculated one from the Alexandria database"}, "values": {"unscreened_plasma_energy_of_free_electrons_eV": 3.95, "least_unscreened_plasma_energy_over_polarisations_eV": 3.45, "polarisation_of_plasmon_and_onset": "in the direction in which the crystal conducts best", "lowest_plasmon_eV": null, "interband_onset_eV": null, "reflectance_percent": {"450 nm": 54, "550 nm": 63, "633 nm": 62, "650 nm": 62}, "permittivity_at_633_nm": {"ε1": -5.5, "ε2": 27}, "interband_ε2": {"0.5 eV": 80, "0.75 eV": 56, "1 eV": 41, "1.25 eV": 31, "1.5 eV": 31, "2 eV": 26, "3 eV": 13, "5 eV": 6.5}, "plasmonic_quality_−ε1/ε2_at_633_nm": 0.21, "colour_CIELAB": {"L*": 83, "a*": -1, "b*": 7, "C*": 7}, "sunlight_absorbed_by_an_opaque_piece_percent": 37, "daylight_through_a_10_nm_film_percent": 21, "width_of_hyperbolic_range_eV": 0.0, "absorption_of_a_small_sphere_in_water_um2_per_um3": {"400 to 700 nm": 16, "700 to 1350 nm": 4.4}, "mean_interband_ε2_from_800_to_2500_nm": 45}, "ground_state": {"method": "r²SCAN", "program": "dft", "energy_above_hull_meV_per_atom": 76, "magnetic_order": "none"}, "notes_on_the_results": {"notes": ["The free electrons' plasma energy is 3.95 eV (4.2 along b, 4.2 perpendicular to the bc plane and 3.5 along c). The plasmon is given for light polarised in the direction in which the crystal conducts best. That polarisation's ε₁ first rises through zero at 1.44 eV, but with an ε₂ of 28 that is too damped to count as a plasmon. That polarisation has no plasmon up to 24 eV.", "For light polarised in the direction in which the crystal conducts best, the ε₂ of the transitions between bands is already over 1 at 0.3 eV, the lowest energy that is looked at, so no onset is given.", "At 633 nm, depending on the polarisation, the reflectance runs from 60 to 65%, a contrast of 5 points.", "The absorption of a small sphere of it in water has no strong, clear peak between 0.5 and 5 eV, but rises to 76 μm² per μm³ by 5 eV. The sphere's plasmon needs ε₁ near −3.5 and a small ε₂.", "From 0.51 eV to 0.96 eV, ε₁ is negative for one polarisation and positive for another, and that is the widest of several such stretches. But to count as hyperbolic it has to be larger in size than ε₂ in both, and no such range is 0.05 eV wide. Within that stretch it comes nearest at 0.62 eV, where ε is −38 + 84i along b and 4.4 + 67i at 8° from c."]}, "run_times": {"this_property": ["r²SCAN single point with independent-particle optics (9 atoms, 540 k-points, 270-point k-mesh for the optics, 141 bands, k·p interpolation between the k-points): 66 s on 16 vCPUs (AMD EPYC)."]}}